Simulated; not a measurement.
{"formula": "ScPtP", "space_group": "P-62m", "property": "electric field gradients and quadrupole couplings", "method": {"name": "r²SCAN", "program": "dft", "known_error": "In our tests on 74 crystals, 83 quadrupole couplings of various elements lay typically 10% from the measured ones, and within 25% four times in five, though small ones can be far off."}, "notes": ["The gradients are for atoms at rest. Vzz is the tensor's principal value of largest size. A coupling is the size of eQVzz/h, for the isotope's tabulated quadrupole moment Q (Stone, IAEA, INDC(NDS)-0833, 2021). A site's number counts its element's sites in the structure's order.", "Spin–orbit coupling is left out, which can move the gradients at and beside Pt. In our tests it moved some heavy elements' by next to nothing, and Bi's in Bi₂Se₃ by over half."], "caution": "Some of these results are doubtful; see the notes after them.", "structure": {"cell": {"a": 6.571, "c": 3.824}, "sites": [["Sc", "3f", 0.4026, 0, 0], ["Pt", "3g", 0.7278, 0, 0.5], ["P", "1a", 0, 0, 0], ["P", "2d", "1/3", "2/3", 0.5]], "relaxed_in": "r²SCAN", "starting_structure": "a calculated one from the Open Quantum Materials Database"}, "values": {"sites": {"Sc": {"Vzz_1e21_V_per_m2": -1.82, "asymmetry": 0.87, "Vzz_axis": "at right angles to c (towards a neighbouring P)", "isotope": "45Sc", "quadrupole_coupling_size_MHz": 9.66, "highest_NQR_line_MHz": 1.9}, "Pt": {"Vzz_1e21_V_per_m2": null}, "P1": {"Vzz_1e21_V_per_m2": 5.49, "asymmetry": 0.0}, "P2": {"Vzz_1e21_V_per_m2": -4.7, "asymmetry": 0.0}}}, "ground_state": {"method": "r²SCAN", "program": "dft", "energy_above_hull_meV_per_atom": 21, "magnetic_order": "none"}, "notes_on_the_results": {"notes": ["In 10²¹ V/m², Vzz comes out as −15.6 (asymmetry 0.01) at Pt. That isn't given as a value, since it's what is left of large parts that cancel, on which our codes have disagreed.", "At P1 and P2, a coarser mesh of k-points may change the gradient by up to a quarter, or by 0.04 × 10²¹ V/m² where it is small.", "Where the asymmetry is near 1, Vzz's sign and axis say little.", "The remaining notes are on the crystal's structure and ground state.", "The crystal lies 21 meV per atom above another structure of this formula, one from the Materials Project in space group Pnma.", "Spin–orbit coupling takes the ground state's density of states at the Fermi level from 0.13 to 0.16 per eV per atom."]}, "run_times": {"this_property": ["r²SCAN single point with electric field gradients (9 atoms, 3,549 k-points): 10 s on 16 vCPUs (AMD EPYC).", "r²SCAN single point with electric field gradients (9 atoms, 1,700 k-points): 36 s on 4 vCPUs (Intel Xeon).", "Together these used 5.1 vCPU-minutes."]}}